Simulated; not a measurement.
{"formula": "Zn7Ga12Al", "space_group": "R-3", "property": "plasma frequency and Fermi velocity", "method": {"name": "r²SCAN", "program": "The DFT code and BoltzTraP2 26.3.1", "known_error": "In our tests on 28 metals, its plasma frequencies missed the measured ones by 13% in the median and were mostly too high, most of all in the magnets Fe and FeSn, at 1.7 and 2.6 times the measured."}, "notes": ["BoltzTraP2 interpolated the bands from 6793 irreducible k-points. The sums over the Fermi surface are at 300 K, without spin–orbit coupling. The plasma frequency is Drude's, unscreened. All electrons are taken to have one mean free path λ, which isn't calculated. Correlations that make electrons heavier are left out."], "caution": "The crystal's structure or ground state is in some doubt; see the notes after the results.", "structure": {"cell": {"a": 10.889, "c": 10.253}, "sites": [["Zn", "3a", 0, 0, 0], ["Zn", "18f", 0.0522, 0.5013, 0.1733], ["Ga", "18f", -0.0407, 0.2037, 0.0896], ["Ga", "18f", -0.0109, 0.1412, 0.7251], ["Al", "3b", 0, 0, 0.5]], "relaxed_in": "r²SCAN", "starting_structure": "a calculated one from the Alexandria database"}, "values": {"plasma_frequency_eV": 6.04, "rms_fermi_velocity_1e5_m_per_s": 8.44, "resistivity_times_mean_free_path_1e-16_ohm_m2": 12.2, "lowest_plasma_frequency_eV": 5.92, "highest_plasma_frequency_eV": 6.11, "resistivity_times_mean_free_path_along_best_axis_1e-16_ohm_m2": 11.9, "resistivity_times_mean_free_path_along_worst_axis_1e-16_ohm_m2": 12.7}, "ground_state": {"method": "r²SCAN", "program": "dft", "energy_above_hull_meV_per_atom": 108, "magnetic_order": "none"}, "notes_on_the_results": {"notes": ["The plasma frequency is 6.11 eV in the ab plane and 5.92 along c, with a root mean square of 6.04. On their own k-mesh, these sums have 0.34 states per eV and atom at the Fermi level.", "The resistivity times λ is 11.9 × 10⁻¹⁶ Ω m² in the ab plane and 12.7 along c, with a harmonic mean of 12.2.", "The remaining notes are on the crystal's structure and ground state.", "The crystal's relaxation moved far from the starting structure."]}, "run_times": {"this_property": ["r²SCAN single point with band energies, 16 runs (20 atoms, 162 k-points): from 18 s (bands at 46 k-points) to 4.1 min (bands at 1,359 k-points) on 16 vCPUs, summing to 25 min.", "BoltzTraP2, band interpolation and Boltzmann transport, 5 runs (20 atoms): from 5 s (9 bands, 46 irreducible k-points) to 33 s (10 bands, 2,446 irreducible k-points) on 4 vCPUs (AMD EPYC), summing to 60 s.", "BoltzTraP2, band interpolation and Boltzmann transport (20 atoms, 10 bands, 6,793 irreducible k-points): 2.0 min on 32 vCPUs (AMD EPYC).", "Together these used 7.9 vCPU-hours."]}}